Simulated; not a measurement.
{"formula": "Ca5LaIn4", "space_group": "P4/mmm", "property": "magnetic ground state among collinear orders", "method": {"name": "r²SCAN", "program": "dft", "known_error": "On metals with no moment on V to Ni or in an f shell in our tests, it told rightly whether a magnet has a net moment or is an antiferromagnet in 4 of 7, gave moments to 7 of 18 that have no magnetic order, and made weak magnets' moments several times too large. Its competing phases and elements may have used any of our builds. Put on one zero, their energies agreed within 0.13 meV per atom in nine of ten, but about one magnetic run in fifty ended in another state."}, "notes": ["The moments are spins alone, and a site's is that within a sphere whose radius is about 0.4 of its atom's shortest bond."], "caution": "Some of these results are doubtful; see the notes after them.", "values": {"magnetic_order": "antiferromagnetic", "kind_of_order_is_decided_in_this_method": false, "net_moment_μB_per_formula_unit": 0.0, "site_moments_μB": {"La": [0.24, -0.24]}, "list_of_orders": [{"order": "the ground state's order (spins opposed in all of the La–La pairs at 21.78 Å)", "energy_meV_per_magnetic_atom": -3.3}, {"order": "parallel spins", "energy_meV_per_magnetic_atom": 0}, {"order": "no moments", "energy_meV_per_magnetic_atom": 13.4}]}, "structure": {"cell": {"a": 3.765, "c": 21.775}, "sites": [["Ca", "1a", 0, 0, 0], ["Ca", "2g", 0, 0, 0.1823], ["Ca", "2g", 0, 0, 0.3637], ["La", "1d", 0.5, 0.5, 0.5], ["In", "2h", 0.5, 0.5, 0.0916], ["In", "2h", 0.5, 0.5, 0.2748]], "relaxed_in": "r²SCAN", "starting_structure": "a calculated one from the Alexandria database"}, "ground_state": {"method": "r²SCAN", "program": "dft", "energy_above_hull_meV_per_atom": 103}, "notes_on_the_results": {"notes": ["By their coarse meshes of k-points, the list's energies can be several meV off.", "The magnetic order is undecided, since the lowest states are too close to rank with confidence. One of them has a net moment of 0.4 μB per formula unit, and the values are for another. Spins are parallel out to 21.30 Å, and opposed in all of the La–La pairs at 21.78 Å and in none at 21.95 Å. The spins form alternating (001) layers, 21.8 Å apart. DFT often gives a metal weak moments that the real one lacks, so this one's may not be real.", "This is the lowest state found from eight collinear starts. The list's distances and energies, per La, are from rougher runs with fewer k-points, on the structure relaxed from parallel spins. With the full k-points, and relaxed only where that promised a gain, this state lies 2.1 meV per La below parallel spins. Relaxing this order promised next to no gain, so its structure is the one to which the parallel start relaxed."]}}